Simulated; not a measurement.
{"series": "ZrO2 with n Ba on cation sites and 2n Ta on cation sites, in a cell of 32 formula units, stress-free", "what_changes": "the number n", "about": "These values are gathered from the members' own records, and the series may have further members that aren't given here. A pair of members is compared in the methods that have both. The methods disagree on it if two put it in opposite orders, each by more than any stated margin, and it's otherwise too close to tell if one is within that margin. Signs are counted likewise. A percentage is null where the mean size is within the margin. Agreement between methods doesn't show that they're right.", "quantities": [{"quantity": "the monoclinic (P2₁/c) phase's energy over the polar phase's, in meV per formula unit", "methods_and_checks": ["DFT, from structures that the learned potential PET-MAD proposed. Each semilocal functional has its own relaxations, and any other method is a single point on those of r²SCAN+rVV10. The nearest checks against measurements follow, for r²SCAN+rVV10. The tetragonal phase's energy over the monoclinic's at 0 K, against the heats of that change in hot HfO2 and ZrO2: 28% too high on 2 values (mark 30%); the change is 98% off. This missed our marks. Whether the dopants with which one lab found a high remanent polarisation (Y, La, Sr, Ba, Nd, Sm and Er) favour polar over monoclinic HfO2, at 6.25%, more than those with a low one (Al, Ga, In, Mg, Co and Ni): 42 of 42 pairs go the right way. This met our marks. The order within either group wasn't tested. Which way HfO2's phases move with more Y, Sr, Ba, Mg or Ce, against experiment: 5 of 6 go the right way. This met our marks. The wrong one is Mg's."], "members": [{"member": "n = 0 (Zr32O64)", "r²SCAN+rVV10": -34.2, "r²SCAN": -50.4, "PBEsol": -52.7, "LDA": -39.5, "HSE06": -62.7, "RPA@r²SCAN": -39.3}, {"member": "n = 1 (Zr29Ta2BaO64)", "r²SCAN+rVV10": -27.2, "r²SCAN": -41.4, "PBEsol": -44.2, "LDA": -32.3, "HSE06": -51.9}, {"member": "n = 2 (Zr26Ta4Ba2O64)", "r²SCAN+rVV10": -38.6, "r²SCAN": -55.2, "PBEsol": -55.0, "LDA": -42.0, "HSE06": -69.6}], "agreement": {"margin": 2.0, "all methods": {"on_each_member's_sign": {"agree": 3, "disagree": 0}, "on_each_pair's_order": {"agree": 3, "disagree": 0}}, "r²SCAN against r²SCAN+rVV10": {"on_each_member's_sign": {"agree": 3, "disagree": 0}, "on_each_pair's_order": {"agree": 3, "disagree": 0}, "mean_difference": -15.7, "mean_absolute_difference_as_percent_of_the_mean_size": 47.0, "mean_absolute_difference_in_changes_between_members_as_percent_of_their_mean_size": 21.1}, "PBEsol against r²SCAN+rVV10": {"on_each_member's_sign": {"agree": 3, "disagree": 0}, "on_each_pair's_order": {"agree": 3, "disagree": 0}, "mean_difference": -17.3, "mean_absolute_difference_as_percent_of_the_mean_size": 51.9, "mean_absolute_difference_in_changes_between_members_as_percent_of_their_mean_size": 18.4}, "LDA against r²SCAN+rVV10": {"on_each_member's_sign": {"agree": 3, "disagree": 0}, "on_each_pair's_order": {"agree": 3, "disagree": 0}, "mean_difference": -4.6, "mean_absolute_difference_as_percent_of_the_mean_size": 13.8, "mean_absolute_difference_in_changes_between_members_as_percent_of_their_mean_size": 16.7}, "HSE06 against r²SCAN+rVV10": {"on_each_member's_sign": {"agree": 3, "disagree": 0}, "on_each_pair's_order": {"agree": 3, "disagree": 0}, "mean_difference": -28.1, "mean_absolute_difference_as_percent_of_the_mean_size": 84.2, "mean_absolute_difference_in_changes_between_members_as_percent_of_their_mean_size": 55.3}}}, {"quantity": "the tetragonal (P4₂/nmc) phase's energy over the polar phase's, in meV per formula unit", "methods_and_checks": ["DFT, from structures that the learned potential PET-MAD proposed. Each semilocal functional has its own relaxations, and any other method is a single point on those of r²SCAN+rVV10. The nearest checks against measurements follow, for r²SCAN+rVV10. The tetragonal phase's energy over the monoclinic's at 0 K, against the heats of that change in hot HfO2 and ZrO2: 28% too high on 2 values (mark 30%); the change is 98% off. This missed our marks. Whether the dopants with which one lab found a high remanent polarisation (Y, La, Sr, Ba, Nd, Sm and Er) favour polar over monoclinic HfO2, at 6.25%, more than those with a low one (Al, Ga, In, Mg, Co and Ni): 42 of 42 pairs go the right way. This met our marks. The order within either group wasn't tested. Which way HfO2's phases move with more Y, Sr, Ba, Mg or Ce, against experiment: 5 of 6 go the right way. This met our marks. The wrong one is Mg's."], "members": [{"member": "n = 0 (Zr32O64)", "r²SCAN+rVV10": 26.8, "r²SCAN": 30.4, "PBEsol": 26.0, "LDA": 10.1, "HSE06": 31.7, "RPA@r²SCAN": 24.3}, {"member": "n = 1 (Zr29Ta2BaO64)", "note": "Its own record lists a doubt. Of the Hf and Zr that could have eight bonds in the tetragonal cell, fewer keep them in r²SCAN (62%) than in r²SCAN+rVV10 (90%). So that cell has distorted there, and part of the difference between the functionals is one of structure.", "r²SCAN+rVV10": 22.8, "PBEsol": 21.5, "LDA": 2.4, "HSE06": 23.5}, {"member": "n = 2 (Zr26Ta4Ba2O64)", "note": "Its own record lists a doubt. The cell that is listed as tetragonal is so only on average. It has distorted with the cell's own period, and only 27% of the Hf and Zr that could have eight bonds keep them. An undistorted tetragonal phase would lie higher.", "r²SCAN+rVV10": -15.9, "r²SCAN": -17.4, "PBEsol": -15.3, "LDA": -17.7, "HSE06": -19.5}]}, {"quantity": "the polar phase's gap, in eV", "methods_and_checks": ["DFT, from structures that the learned potential PET-MAD proposed. Each semilocal functional has its own relaxations, and any other method is a single point on those of r²SCAN+rVV10. The gap counts a defect's level. The nearest checks against measurements follow. The HSE06 gap, against a film of Hf0.5Zr0.5O2: 6% too high on 1 value (mark 10%). This met our marks."], "members": [{"member": "n = 0 (Zr32O64)", "r²SCAN+rVV10": 4.4, "r²SCAN": 4.4, "PBEsol": 3.87, "LDA": 3.9, "HSE06": 5.52, "G₀W₀@r²SCAN": 5.76}, {"member": "n = 1 (Zr29Ta2BaO64)", "r²SCAN+rVV10": 3.86, "r²SCAN": 3.91, "PBEsol": 3.39, "LDA": 3.33, "HSE06": 4.97}, {"member": "n = 2 (Zr26Ta4Ba2O64)", "r²SCAN+rVV10": 3.53, "r²SCAN": 3.59, "PBEsol": 3.09, "LDA": 2.99, "HSE06": 4.6}], "agreement": {"margin": 0.03, "all methods": {"on_each_member's_sign": {"agree": 3, "disagree": 0}, "on_each_pair's_order": {"agree": 3, "disagree": 0}}, "r²SCAN against r²SCAN+rVV10": {"on_each_member's_sign": {"agree": 3, "disagree": 0}, "on_each_pair's_order": {"agree": 3, "disagree": 0}, "mean_difference": 0.0367, "mean_absolute_difference_as_percent_of_the_mean_size": 0.9, "mean_absolute_difference_in_changes_between_members_as_percent_of_their_mean_size": 6.9}, "PBEsol against r²SCAN+rVV10": {"on_each_member's_sign": {"agree": 3, "disagree": 0}, "on_each_pair's_order": {"agree": 3, "disagree": 0}, "mean_difference": -0.48, "mean_absolute_difference_as_percent_of_the_mean_size": 12.2, "mean_absolute_difference_in_changes_between_members_as_percent_of_their_mean_size": 10.3}, "LDA against r²SCAN+rVV10": {"on_each_member's_sign": {"agree": 3, "disagree": 0}, "on_each_pair's_order": {"agree": 3, "disagree": 0}, "mean_difference": -0.523, "mean_absolute_difference_as_percent_of_the_mean_size": 13.3, "mean_absolute_difference_in_changes_between_members_as_percent_of_their_mean_size": 4.6}, "HSE06 against r²SCAN+rVV10": {"on_each_member's_sign": {"agree": 3, "disagree": 0}, "on_each_pair's_order": {"agree": 3, "disagree": 0}, "mean_difference": 1.1, "mean_absolute_difference_as_percent_of_the_mean_size": 28.0, "mean_absolute_difference_in_changes_between_members_as_percent_of_their_mean_size": 5.7}}}, {"quantity": "the barrier to uniform reversal by the tetragonal structure, in meV per formula unit", "methods_and_checks": ["DFT, from structures that the learned potential PET-MAD proposed. Each semilocal functional has its own relaxations, and any other method is a single point on those of r²SCAN+rVV10. A barrier is its top over the starting state, so it leaves out the larger climb from any lower structure on the way. Barriers have no measured values. The nearest checks against measurements follow, for r²SCAN+rVV10. The steepest slope of a uniform reversal's energy against its polarisation, on the route where it's least, against the coercive fields along c of (111) HfO2 films with Ce, Y or Zr: 7.7 times as large on 5 values (mark 50%). This missed our marks. Films switch by nuclei and moving walls."], "members": [{"member": "n = 0 (Zr32O64)", "r²SCAN+rVV10": 42.2, "r²SCAN": 40.8, "PBEsol": 41.5, "LDA": 39.0, "HSE06": 41.1, "RPA@r²SCAN": 45.6}, {"member": "n = 1 (Zr29Ta2BaO64)", "r²SCAN+rVV10": 37.3, "r²SCAN": 34.5, "PBEsol": 36.6, "LDA": 35.1, "HSE06": 34.5}, {"member": "n = 2 (Zr26Ta4Ba2O64)", "r²SCAN+rVV10": 32.4, "r²SCAN": 27.1, "PBEsol": 29.0, "LDA": 31.0, "HSE06": 24.8}], "agreement": {"margin": 2.0, "all methods": {"on_each_member's_sign": {"agree": 3, "disagree": 0}, "on_each_pair's_order": {"agree": 3, "disagree": 0}}, "r²SCAN against r²SCAN+rVV10": {"on_each_member's_sign": {"agree": 3, "disagree": 0}, "on_each_pair's_order": {"agree": 3, "disagree": 0}, "mean_difference": -3.17, "mean_absolute_difference_as_percent_of_the_mean_size": 8.5, "mean_absolute_difference_in_changes_between_members_as_percent_of_their_mean_size": 39.8}, "PBEsol against r²SCAN+rVV10": {"on_each_member's_sign": {"agree": 3, "disagree": 0}, "on_each_pair's_order": {"agree": 3, "disagree": 0}, "mean_difference": -1.6, "mean_absolute_difference_as_percent_of_the_mean_size": 4.3, "mean_absolute_difference_in_changes_between_members_as_percent_of_their_mean_size": 27.6}, "LDA against r²SCAN+rVV10": {"on_each_member's_sign": {"agree": 3, "disagree": 0}, "on_each_pair's_order": {"agree": 3, "disagree": 0}, "mean_difference": -2.27, "mean_absolute_difference_as_percent_of_the_mean_size": 6.1, "mean_absolute_difference_in_changes_between_members_as_percent_of_their_mean_size": 18.4}, "HSE06 against r²SCAN+rVV10": {"on_each_member's_sign": {"agree": 3, "disagree": 0}, "on_each_pair's_order": {"agree": 3, "disagree": 0}, "mean_difference": -3.83, "mean_absolute_difference_as_percent_of_the_mean_size": 10.3, "mean_absolute_difference_in_changes_between_members_as_percent_of_their_mean_size": 66.3}}}, {"quantity": "the barrier to uniform reversal across the cation planes, in meV per formula unit", "methods_and_checks": ["DFT, from structures that the learned potential PET-MAD proposed. Each semilocal functional has its own relaxations, and any other method is a single point on those of r²SCAN+rVV10. A barrier is its top over the starting state, so it leaves out the larger climb from any lower structure on the way. Barriers have no measured values. The nearest checks against measurements follow, for r²SCAN+rVV10. The steepest slope of a uniform reversal's energy against its polarisation, on the route where it's least, against the coercive fields along c of (111) HfO2 films with Ce, Y or Zr: 7.7 times as large on 5 values (mark 50%). This missed our marks. Films switch by nuclei and moving walls."], "members": [{"member": "n = 0 (Zr32O64)", "r²SCAN+rVV10": 129.1, "r²SCAN": 142.4, "PBEsol": 134.8, "LDA": 130.7, "HSE06": 163.8, "RPA@r²SCAN": 144.0}, {"member": "n = 1 (Zr29Ta2BaO64)", "r²SCAN+rVV10": 117.6, "r²SCAN": 127.9, "PBEsol": 119.1, "LDA": 117.3, "HSE06": 146.3}, {"member": "n = 2 (Zr26Ta4Ba2O64)", "r²SCAN+rVV10": 81.9, "r²SCAN": 90.4, "PBEsol": 83.0, "LDA": 81.5, "HSE06": 102.0}], "agreement": {"margin": 2.0, "all methods": {"on_each_member's_sign": {"agree": 3, "disagree": 0}, "on_each_pair's_order": {"agree": 3, "disagree": 0}}, "r²SCAN against r²SCAN+rVV10": {"on_each_member's_sign": {"agree": 3, "disagree": 0}, "on_each_pair's_order": {"agree": 3, "disagree": 0}, "mean_difference": 10.7, "mean_absolute_difference_as_percent_of_the_mean_size": 9.8, "mean_absolute_difference_in_changes_between_members_as_percent_of_their_mean_size": 10.2}, "PBEsol against r²SCAN+rVV10": {"on_each_member's_sign": {"agree": 3, "disagree": 0}, "on_each_pair's_order": {"agree": 3, "disagree": 0}, "mean_difference": 2.77, "mean_absolute_difference_as_percent_of_the_mean_size": 2.5, "mean_absolute_difference_in_changes_between_members_as_percent_of_their_mean_size": 9.7}, "LDA against r²SCAN+rVV10": {"on_each_member's_sign": {"agree": 3, "disagree": 0}, "on_each_pair's_order": {"agree": 3, "disagree": 0}, "mean_difference": 0.3, "mean_absolute_difference_as_percent_of_the_mean_size": 0.7, "mean_absolute_difference_in_changes_between_members_as_percent_of_their_mean_size": 4.2}, "HSE06 against r²SCAN+rVV10": {"on_each_member's_sign": {"agree": 3, "disagree": 0}, "on_each_pair's_order": {"agree": 3, "disagree": 0}, "mean_difference": 27.8, "mean_absolute_difference_as_percent_of_the_mean_size": 25.4, "mean_absolute_difference_in_changes_between_members_as_percent_of_their_mean_size": 30.9}}}, {"quantity": "the barrier on the lowest free path found, in meV per formula unit", "methods_and_checks": ["DFT, from structures that the learned potential PET-MAD proposed. Each semilocal functional has its own relaxations, and any other method is a single point on those of r²SCAN+rVV10. A barrier is its top over the starting state, so it leaves out the larger climb from any lower structure on the way. On a free path the rows of atoms needn't reverse in step, so its barrier depends on the cell's size. The main method is r²SCAN+rVV10. The other methods have only the saddle that is highest in the main one. Barriers have no measured values. The nearest checks against measurements follow, for r²SCAN+rVV10. The steepest slope of a uniform reversal's energy against its polarisation, on the route where it's least, against the coercive fields along c of (111) HfO2 films with Ce, Y or Zr: 7.7 times as large on 5 values (mark 50%). This missed our marks. Films switch by nuclei and moving walls."], "members": [{"member": "n = 0 (Zr32O64)", "note": "Its rows are in step at its top.", "r²SCAN+rVV10": 42.2, "r²SCAN": 40.8, "PBEsol": 41.6, "LDA": 38.3, "HSE06": 40.9}, {"member": "n = 1 (Zr29Ta2BaO64)", "r²SCAN+rVV10": 32.6, "r²SCAN": 28.3, "PBEsol": 32.3, "LDA": 29.9, "HSE06": 29.1}, {"member": "n = 2 (Zr26Ta4Ba2O64)", "note": "Its own record lists a doubt. In LDA no saddle was found near the free path's top, so it has no value there. The structure found as the free path's top lies no higher than an end of its path in HSE06 (-2.6 meV per formula unit), so it's no top there, and isn't given as a barrier.", "r²SCAN+rVV10": 8.2, "r²SCAN": 0.5, "PBEsol": 9.4}], "agreement": {"margin": 2.0, "all methods": {"on_each_member's_sign": {"agree": 2, "disagree": 0, "too_close_to_tell": 1}, "on_each_pair's_order": {"agree": 3, "disagree": 0}}, "r²SCAN against r²SCAN+rVV10": {"on_each_member's_sign": {"agree": 2, "disagree": 0, "too_close_to_tell": 1}, "on_each_pair's_order": {"agree": 3, "disagree": 0}, "mean_difference": -4.47, "mean_absolute_difference_as_percent_of_the_mean_size": 16.1, "mean_absolute_difference_in_changes_between_members_as_percent_of_their_mean_size": 18.5}, "PBEsol against r²SCAN+rVV10": {"on_each_member's_sign": {"agree": 3, "disagree": 0}, "on_each_pair's_order": {"agree": 3, "disagree": 0}, "mean_difference": 0.1, "mean_absolute_difference_as_percent_of_the_mean_size": 2.5, "mean_absolute_difference_in_changes_between_members_as_percent_of_their_mean_size": 5.3}, "LDA against r²SCAN+rVV10": {"on_each_member's_sign": {"agree": 2, "disagree": 0}, "on_each_pair's_order": {"agree": 1, "disagree": 0}, "mean_difference": -3.3, "mean_absolute_difference_as_percent_of_the_mean_size": 8.8, "mean_absolute_difference_in_changes_between_members_as_percent_of_their_mean_size": 12.5}, "HSE06 against r²SCAN+rVV10": {"on_each_member's_sign": {"agree": 2, "disagree": 0}, "on_each_pair's_order": {"agree": 1, "disagree": 0}, "mean_difference": -2.4, "mean_absolute_difference_as_percent_of_the_mean_size": 6.4, "mean_absolute_difference_in_changes_between_members_as_percent_of_their_mean_size": 22.9}}}, {"quantity": "the polarisation that reverses by the tetragonal structure, in μC/cm²", "methods_and_checks": ["DFT, from structures that the learned potential PET-MAD proposed. Each semilocal functional has its own relaxations, and any other method is a single point on those of r²SCAN+rVV10. The nearest checks against measurements follow, for r²SCAN+rVV10. The polarisation by the tetragonal route, against spontaneous ones inferred from Y-doped HfO2 films: 12% off on 3 values (mark 20%). This met our marks. That polarisation, against √3 times the remanent one of (111) HfO2 films with Ce, Y or Zr: 2.1 times as large on 5 values (mark 20%); the changes are 46% off; 2 of 2 go the right way. This missed our marks. A remanent value counts only the part of a film that is polar and switches."], "members": [{"member": "n = 0 (Zr32O64)", "r²SCAN+rVV10": 53.7, "r²SCAN": 51.7, "PBEsol": 54.5, "LDA": 56.4}, {"member": "n = 1 (Zr29Ta2BaO64)", "r²SCAN+rVV10": 53.7, "r²SCAN": 51.1, "PBEsol": 54.2, "LDA": 56.7}, {"member": "n = 2 (Zr26Ta4Ba2O64)", "r²SCAN+rVV10": 53.1, "r²SCAN": 48.2, "PBEsol": 53.4, "LDA": 56.6}], "agreement": {"margin": 0.3, "all methods": {"on_each_member's_sign": {"agree": 3, "disagree": 0}, "on_each_pair's_order": {"agree": 0, "disagree": 0, "too_close_to_tell": 3}}, "r²SCAN against r²SCAN+rVV10": {"on_each_member's_sign": {"agree": 3, "disagree": 0}, "on_each_pair's_order": {"agree": 2, "disagree": 0, "too_close_to_tell": 1}, "mean_difference": -3.17, "mean_absolute_difference_as_percent_of_the_mean_size": 5.9, "mean_absolute_difference_in_changes_between_members_as_percent_of_their_mean_size": 483.3}, "PBEsol against r²SCAN+rVV10": {"on_each_member's_sign": {"agree": 3, "disagree": 0}, "on_each_pair's_order": {"agree": 2, "disagree": 0, "too_close_to_tell": 1}, "mean_difference": 0.533, "mean_absolute_difference_as_percent_of_the_mean_size": 1.0, "mean_absolute_difference_in_changes_between_members_as_percent_of_their_mean_size": 83.3}, "LDA against r²SCAN+rVV10": {"on_each_member's_sign": {"agree": 3, "disagree": 0}, "on_each_pair's_order": {"agree": 0, "disagree": 0, "too_close_to_tell": 3}, "mean_difference": 3.07, "mean_absolute_difference_as_percent_of_the_mean_size": 5.7, "mean_absolute_difference_in_changes_between_members_as_percent_of_their_mean_size": 133.3}}}, {"quantity": "the polarisation that reverses across the cation planes, in μC/cm²", "methods_and_checks": ["DFT, from structures that the learned potential PET-MAD proposed. Each semilocal functional has its own relaxations, and any other method is a single point on those of r²SCAN+rVV10. The nearest checks against measurements follow, for r²SCAN+rVV10. The polarisation by the tetragonal route, against spontaneous ones inferred from Y-doped HfO2 films: 12% off on 3 values (mark 20%). This met our marks. That polarisation, against √3 times the remanent one of (111) HfO2 films with Ce, Y or Zr: 2.1 times as large on 5 values (mark 20%); the changes are 46% off; 2 of 2 go the right way. This missed our marks. A remanent value counts only the part of a film that is polar and switches."], "members": [{"member": "n = 0 (Zr32O64)", "r²SCAN+rVV10": 66.5, "r²SCAN": 67.8, "PBEsol": 66.2, "LDA": 66.1}, {"member": "n = 1 (Zr29Ta2BaO64)", "r²SCAN+rVV10": 66.0, "r²SCAN": 67.8, "PBEsol": 66.0, "LDA": 65.5}, {"member": "n = 2 (Zr26Ta4Ba2O64)", "r²SCAN+rVV10": 63.6, "r²SCAN": 66.5, "PBEsol": 64.1, "LDA": 62.7}], "agreement": {"margin": 0.3, "all methods": {"on_each_member's_sign": {"agree": 3, "disagree": 0}, "on_each_pair's_order": {"agree": 2, "disagree": 0, "too_close_to_tell": 1}}, "r²SCAN against r²SCAN+rVV10": {"on_each_member's_sign": {"agree": 3, "disagree": 0}, "on_each_pair's_order": {"agree": 2, "disagree": 0, "too_close_to_tell": 1}, "mean_difference": 2.0, "mean_absolute_difference_as_percent_of_the_mean_size": 3.1, "mean_absolute_difference_in_changes_between_members_as_percent_of_their_mean_size": 55.2}, "PBEsol against r²SCAN+rVV10": {"on_each_member's_sign": {"agree": 3, "disagree": 0}, "on_each_pair's_order": {"agree": 2, "disagree": 0, "too_close_to_tell": 1}, "mean_difference": 0.0667, "mean_absolute_difference_as_percent_of_the_mean_size": 0.4, "mean_absolute_difference_in_changes_between_members_as_percent_of_their_mean_size": 27.6}, "LDA against r²SCAN+rVV10": {"on_each_member's_sign": {"agree": 3, "disagree": 0}, "on_each_pair's_order": {"agree": 3, "disagree": 0}, "mean_difference": -0.6, "mean_absolute_difference_as_percent_of_the_mean_size": 0.9, "mean_absolute_difference_in_changes_between_members_as_percent_of_their_mean_size": 17.2}}}]}